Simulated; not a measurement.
{"formula": "CdCr2(P2O7)2", "space_group": "P-1", "property": "electric field gradients and quadrupole couplings", "method": {"name": "r²SCAN+U (U = 1 eV on Cr)", "program": "dft", "known_error": "In our tests on 74 crystals, none a known magnet or with a U, 83 quadrupole couplings lay typically 10% from the measured ones, but small ones can be far off, and in four salts with nearly degenerate d orbitals Fe's Mössbauer splittings were mostly 1.6 to 3 times too large."}, "notes": ["The gradients are for atoms at rest. Vzz is the tensor's principal value of largest size. A coupling is the size of eQVzz/h, for the isotope's tabulated quadrupole moment Q (Stone, IAEA, INDC(NDS)-0833, 2021). A site's number counts its element's sites in the structure's order.", "The gradients are those of the magnetic state, whose order, uneven filling of the orbitals or slight distortion can give a site a gradient or an asymmetry that the structure's symmetry forbids. Where it makes a site's atoms differ, the largest is given. An NQR line leaves out the hyperfine field of that order, which would split it.", "The remaining notes are on the crystal's structure and ground state.", "In our tests on oxides, the gap in r²SCAN with a U missed measured ones by 0.5 eV on average, and was about as often too wide as too narrow.", "r²SCAN+U can choose the wrong magnetic order, or give one to a crystal that really has none."], "caution": "Some of these results are doubtful; see the notes after them.", "structure": {"cell": {"a": 4.758, "b": 6.928, "c": 7.724, "alpha": 90.28, "beta": 91.39, "gamma": 107.28}, "sites": [["Cd", "1a", 0, 0, 0], ["Cr", "1b", 0, 0, 0.5], ["Cr", "1e", 0.5, 0.5, 0], ["P", "2i", 0.046, 0.6247, 0.755], ["P", "2i", 0.3854, 0.7796, 0.2915], ["O", "2i", 0.1056, 0.8026, 0.6391], ["O", "2i", 0.1031, 0.3316, 0.0781], ["O", "2i", 0.1827, 0.9167, 0.2825], ["O", "2i", 0.1869, 0.558, 0.3402], ["O", "2i", 0.3208, 0.5663, 0.7925], ["O", "2i", 0.3839, 0.1776, 0.5676], ["O", "2i", 0.5009, 0.7671, 0.1077]], "relaxed_in": "r²SCAN+U (U = 1 eV on Cr)", "starting_structure": "a guess, made by putting other elements into another crystal's structure, and relaxing or resizing it with learned potentials"}, "values": {"sites": {"Cd": {"Vzz_1e21_V_per_m2": 11.7, "asymmetry": 0.98}, "Cr1": {"Vzz_1e21_V_per_m2": 5.46, "asymmetry": 0.21, "isotope": "53Cr", "quadrupole_coupling_size_MHz": 19.8, "highest_NQR_line_MHz": 9.97}, "Cr2": {"Vzz_1e21_V_per_m2": -6.13, "asymmetry": 0.34, "isotope": "53Cr", "quadrupole_coupling_size_MHz": 22.2, "highest_NQR_line_MHz": 11.3}, "P1": {"Vzz_1e21_V_per_m2": 4.5, "asymmetry": 0.87}, "P2": {"Vzz_1e21_V_per_m2": 5.42, "asymmetry": 0.51}, "O1": {"Vzz_1e21_V_per_m2": 10.2, "asymmetry": 0.2, "Vzz_axis": "towards a neighbouring P", "isotope": "17O", "quadrupole_coupling_size_MHz": 6.32, "highest_NQR_line_MHz": 1.88}, "O2": {"Vzz_1e21_V_per_m2": -9.25, "asymmetry": 0.79, "Vzz_axis": "at 84° to its shortest bond (to P)", "isotope": "17O", "quadrupole_coupling_size_MHz": 5.72, "highest_NQR_line_MHz": 1.57}, "O3": {"Vzz_1e21_V_per_m2": 8.87, "asymmetry": 0.88, "Vzz_axis": "towards a neighbouring P", "isotope": "17O", "quadrupole_coupling_size_MHz": 5.49, "highest_NQR_line_MHz": 1.48}, "O4": {"Vzz_1e21_V_per_m2": 13.7, "asymmetry": 0.41, "Vzz_axis": "at 23° to its shortest bond (to P)", "isotope": "17O", "quadrupole_coupling_size_MHz": 8.51, "highest_NQR_line_MHz": 2.48}, "O5": {"Vzz_1e21_V_per_m2": 9.63, "asymmetry": 0.3, "Vzz_axis": "towards a neighbouring P", "isotope": "17O", "quadrupole_coupling_size_MHz": 5.96, "highest_NQR_line_MHz": 1.76}, "O6": {"Vzz_1e21_V_per_m2": 10.5, "asymmetry": 0.18, "Vzz_axis": "towards a neighbouring P", "isotope": "17O", "quadrupole_coupling_size_MHz": 6.5, "highest_NQR_line_MHz": 1.94}, "O7": {"Vzz_1e21_V_per_m2": 8.53, "asymmetry": 0.92, "Vzz_axis": "towards a neighbouring P", "isotope": "17O", "quadrupole_coupling_size_MHz": 5.28, "highest_NQR_line_MHz": 1.41}}}, "ground_state": {"method": "r²SCAN+U", "program": "dft", "energy_above_hull_meV_per_atom": 0, "magnetic_order": "ferromagnetic", "kind_of_order_is_decided_in_this_method": false}, "notes_on_the_results": {"notes": ["By Löwdin's projections, O1's p orbital along the axis of Vzz holds 1.55 electrons, and the two across it 1.79 each on average; O4's p orbital along the axis of Vzz holds 1.48 electrons, and the two across it 1.81 each on average; O6's p orbital along the axis of Vzz holds 1.54 electrons, and the two across it 1.78 each on average. These counts move charge from anions to cations, so they compare only between sites with like neighbours, and to about 0.03 electron. In our tests such counts followed large changes of a gradient, but not always those of about 10%.", "Where the asymmetry is near 1, Vzz's sign and axis say little.", "The remaining notes are on the crystal's structure and ground state.", "The magnetic order is undecided, since the lowest states are too close to rank with confidence.", "The gap depends on the order: in r²SCAN+U and on the same k-points, another state, with opposed spins and no net moment, has a gap that is 0.17 eV wider."]}, "run_times": {"this_property": ["r²SCAN+U single point with electric field gradients (21 atoms, 192 k-points, spin-polarised): 43 s on 16 vCPUs (Intel Xeon).", "r²SCAN+U single point (21 atoms, 192 k-points, spin-polarised): 64 s on 16 vCPUs (Intel Xeon).", "Together these used 29 vCPU-minutes."]}}